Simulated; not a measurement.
{"title": "First ligand exchange, on Si(100)-(2×1), with one NH₂ and one H on each dimer, and every NH₂ on the same side of the row: Zr(NMe₂)₄ binds at N–H and loses NMe₂ as HNMe₂", "sort": "first ligand exchange", "process": "Steps of this sort occur in a precursor's half-cycle of atomic layer deposition. These molecules and this surface are one of many combinations that were calculated for comparison, and need not be a working process.", "equation": "N–H* + Zr(NMe₂)₄ → N–Zr(NMe₂)₃* + HNMe₂", "notation": "A star marks what is bound to the surface. NMe₂ is dimethylamido.", "surface": "Si(100)-(2×1), with one NH₂ and one H on each dimer, and every NH₂ on the same side of the row", "molecules": ["Zr(NMe₂)₄, tetrakis(dimethylamido)zirconium (TDMAZ)", "HNMe₂, dimethylamine"], "series": [{"series": "on several surfaces: Zr(NMe₂)₄ binds at X–H and loses NMe₂ as HNMe₂", "what_changes": "the surface", "here": "Si(100)-(2×1), with one NH₂ and one H on each dimer, and every NH₂ on the same side of the row"}, {"series": "on Si(100)-(2×1), with one NH₂ and one H on each dimer, and every NH₂ on the same side of the row: M(NMe₂)₄ binds at N–H and loses NMe₂ as HNMe₂", "what_changes": "the central atom M", "here": "Zr"}, {"series": "on Si(100)-(2×1), with one NH₂ and one H on each dimer, and every NH₂ on the same side of the row: ZrL₄ binds at N–H and loses L as HL", "what_changes": "the ligand L", "here": "NMe₂"}, {"series": "on Si(100)-(2×1), with one NH₂ and one H on each dimer, and every NH₂ on the same side of the row: a precursor of Zr binds at N–H and loses NMe₂ as HNMe₂", "what_changes": "the rest of the precursor", "here": "Zr(NMe₂)₄"}], "method": {"slab": "The slab was cut from the bulk crystal, with 7 atomic layers and an H-capped back. The lowest 2 layers and their H are held. The top's arrangement is the lowest in DFT of several that annealing with the learned potential PET-MAD-S proposed. The cell has r²SCAN+rVV10's own lattice constants. For this record DFT relaxed all but the 32 held atoms of the slab's 88 (Si₅₆N₄H₂₈), in a periodic cell of 10.87 by 10.87 Å at 90° (1.18 nm²) that is 30 Å high. Any DFT that went into making the slab beforehand, as for its lattice constants, was done in our DFT code, another plane-wave PAW code.", "dft": "Plane-wave PAW DFT in VASP 6.6.1, with a cutoff of 500 eV, a 2×2 mesh of k-points shifted from Γ by 0.5 and 0.5 of a step, Gaussian smearing of 0.01 eV and a dipole correction. Each gas is one molecule in a box, at the same cutoff. The PAW datasets are VASP's C_GW_new, H_GW, N_GW_new, Si and Zr_sv_GW, whose projectors are applied in real space on slabs. Structures were converged on r²SCAN+rVV10's own forces, to 0.03 eV/Å unless a doubt says otherwise, by our optimiser, in which a learned potential only chooses the next point. Each energy is then a single point from a fresh start, with its total moment held at a whole number. Where a closed shell on a slab had orbitals that polarise easily, or a narrow gap, a start with opposed moments was tried too, and a triplet if that won, if the gap was narrow or, in r²SCAN+rVV10, if one atom had filled and empty levels close together. A molecule with a small gap was tried at other total moments. Other methods began from r²SCAN+rVV10's moments, and on a slab kept an open shell's total. The lowest state is given, and that search can miss a lower one. The values in HSE06-D3(BJ), rev-vdW-DF2 and RPBE are such single points on r²SCAN+rVV10's structures, and not those methods' own minima or saddles. RPBE has no dispersion term, so can put a state that dispersion binds, as it does a large adsorbed molecule, far too high. Short launches in RPBE start each run, seed its spins, and print the charges of r²SCAN+rVV10's orbitals, which they then hold still. Their energies and forces, of which VASP can warn, aren't used.", "search": "Paths were searched with the potential PET-MAD (PET-MAD-S 1.6, learned from r²SCAN without spin), with D3(BJ) added. From 4 choices of reacting atoms it relaxed 209 poses with the bonds half made, tried to climb from 32 of them to saddles, and drove the bonds from 20 other starts, and found 52 paths, repeats included. The choices were of these sorts: at an NH₂ bonded to one Si, with that group's own hydrogen; at an NH₂ bonded to one Si, with that group's own hydrogen, from a start that also touches an NH₂ bonded to one Si. A second learned potential made 166 further searches for saddles and relaxed 200 poses of the adsorbed gas. 9 of the lowest paths were then tried in DFT. The record gives one that runs downhill from the gas if there is one, and otherwise the lowest, preferring those without side reactions. Each saddle has a negative curvature in DFT, and was followed down on both sides. A lower path, or another reaction altogether, may exist. Any barrier between the gas and the path's start wasn't searched for in DFT.", "clusters": "A value “on a cluster” is the slab's in HSE06-D3(BJ), plus the named method's less HSE06-D3(BJ)'s on C8H34N6Si3Zr, which is cut from each structure around the reacting atoms, with H on its 6 cut bonds. A gas is its own cluster. Those runs are PySCF's, all-electron and scalar-relativistic (X2C), with density fitting and no counterpoise correction. The functionals are in x2c-TZVPPall with added diffuse functions, and the VV10 and rVV10 terms are evaluated on densities that were converged without them. Whatever the cluster leaves out, such as most of a molecule's binding by dispersion, stays the hybrid's. As a test of the cut, the change from r²SCAN+rVV10 to HSE06-D3(BJ) in the barrier differs by 0.01 eV between cluster and slab, or 3% of that value. In six other cases, ωB97M-V's values on a cluster lay a mean 0.07 eV (6%) from its values on the whole slab in our DFT code, mostly binding more, and 0.19 eV (25%) for one adsorption.", "zero_point_terms": "They are harmonic, from the vibrations of 17 atoms at and around the reacting bonds, with all the others held. Each is for r²SCAN+rVV10's own states, and needn't suit a method whose value is between others. None is given for a value whose free molecule isn't wholly among those atoms. DFT's are from central differences of 0.03 Å, which soften the turning of an X–H, so that a free H₂'s or HF's reads up to about 200i cm⁻¹. "}, "known_errors": ["This sort of step missed our check against measurements. Against 4 measured apparent activation energies, of silanes with silica's OH and of water with Al–CH₃, with zero-point terms added, r²SCAN+rVV10 was off by 0.27 eV on average (31% of their mean size), and too low in 2. On the same structures the error was 0.26 eV (30%) in HSE06-D3(BJ), 0.28 eV (33%) in rev-vdW-DF2, 0.48 eV (56%) in RPBE. Of 5 differences over 0.3 eV between those cases, r²SCAN+rVV10 had the right sign in 3, and was off by 0.45 eV (55%) on average. One reference was measured in supercritical CO₂, and one is our slope through two measured rates. No barrier of a metal precursor, or on a nitride, was checked. As a rough test of energies, one molecule's ligand exchanges in r²SCAN+rVV10 released this share of a whole cycle's measured heat, which includes the film's condensation: 72% for Al₂O₃. These checks, and any counts of repeated searches, are from calculations in our DFT code, another code. On our DFT code's structures for 81 cases, VASP's barriers and energies differed from that code's by a mean 0.016 eV in r²SCAN+rVV10 (1.4% of their mean size), by 0.009 eV or less in HSE06-D3(BJ) and RPBE (under 1%), and by 0.031 eV in rev-vdW-DF2 (3%). In the 38 quickest of 64 cases that were repeated whole, r²SCAN+rVV10's values differed by a median 0.013 eV (1%). But three of those searches ended with another path or site, and had values up to fourfold, or 1.5 eV, apart.", "In 97 random steps of this kind, searched with one potential, a second search with twice the tries found a path more than 0.1 eV lower, or one with no barrier, in 16, where barriers averaged 0.9 eV. Three slower ones hadn't ended, and neither search can find a mechanism that wasn't among its routes.", "In our DFT code, a finer k-mesh moved barriers and reaction energies by under 0.01 eV on average (under 1%), and by 0.17 eV at most.", "Energies are electronic ones, extrapolated to no smearing, with no zero-point, thermal or entropy terms and no spin–orbit coupling. They hold for this slab and coverage, and the slab's size wasn't varied for this case."], "reacting_bonds": {"site_and_mechanism": "at an NH₂ bonded to one Si, with that group's own hydrogen", "bonds_to_form": ["H87–N91", "Zr89–N86"], "bonds_to_break": ["N86–H87"], "bonds_free_to_break_or_stay": ["Zr89–N91"]}, "outcome": "One saddle was found on the path. The path's largest rise is from the path's end to the products apart.", "values": [{"quantity": "barrier", "definition": "The energy of the saddle less that of the adsorbed complex. The path itself starts 0.14 eV above the latter, and no barrier between those two was calculated.", "eV": {"r²SCAN+rVV10": 0.42, "HSE06-D3(BJ)": 0.45, "rev-vdW-DF2": 0.42, "RPBE": 0.55, "ωB97M-V on a cluster": 0.56}, "agreement": "The slab's 3 methods with dispersion span 0.03 eV, or 7% of r²SCAN+rVV10's value.", "zero_point_term_to_add_eV": {"r²SCAN+rVV10": -0.07}}, {"quantity": "saddle's energy from the gas", "definition": "The energy of the saddle less that of the reactants apart. It's negative where the saddle lies below the gas's level.", "eV": {"r²SCAN+rVV10": -0.58, "HSE06-D3(BJ)": -0.59, "rev-vdW-DF2": -0.51, "RPBE": 1.26, "ωB97M-V on a cluster": -0.52}, "agreement": "The slab's 3 methods with dispersion agree on the sign, and span 0.08 eV, or 14% of r²SCAN+rVV10's value. RPBE, without dispersion, has the opposite sign to r²SCAN+rVV10."}, {"quantity": "reverse barrier", "definition": "The energy of the saddle less that of the path's end.", "eV": {"r²SCAN+rVV10": 0.69, "HSE06-D3(BJ)": 0.7, "rev-vdW-DF2": 0.63, "RPBE": 0.47, "ωB97M-V on a cluster": 0.89}, "agreement": "The slab's 3 methods with dispersion span 0.07 eV, or 10% of r²SCAN+rVV10's value.", "zero_point_term_to_add_eV": {"r²SCAN+rVV10": -0.17}}, {"quantity": "largest rise", "definition": "Each method's own largest rise from one state to a later one, between the reactants and the products, among the states that it calculated. In r²SCAN+rVV10 it's from the path's end to the products apart.", "eV": {"r²SCAN+rVV10": 0.71, "HSE06-D3(BJ)": 0.57, "rev-vdW-DF2": 0.61, "RPBE": 1.26, "ωB97M-V on a cluster": 0.7}, "agreement": "The slab's 3 methods with dispersion span 0.14 eV, or 20% of r²SCAN+rVV10's value.", "zero_point_term_to_add_eV": {"r²SCAN+rVV10": -0.08}}, {"quantity": "adsorption energy", "definition": "The energy of the adsorbed complex less that of the reactants apart. It's negative where the gas binds, before it reacts. Only places near the reacting sites were searched.", "eV": {"r²SCAN+rVV10": -0.99, "HSE06-D3(BJ)": -1.04, "rev-vdW-DF2": -0.93, "RPBE": 0.7, "ωB97M-V on a cluster": -1.07}, "agreement": "The slab's 3 methods with dispersion agree on the sign, and span 0.11 eV, or 11% of r²SCAN+rVV10's value. RPBE, without dispersion, has the opposite sign to r²SCAN+rVV10."}, {"quantity": "reaction energy", "definition": "The energy of the products apart less that of the reactants apart. It's negative where the step releases energy. The surface after was relaxed from this path's end, and may not be in its lowest form.", "eV": {"r²SCAN+rVV10": -0.56, "HSE06-D3(BJ)": -0.72, "rev-vdW-DF2": -0.53, "RPBE": 0.19, "ωB97M-V on a cluster": -0.71}, "agreement": "The slab's 3 methods with dispersion agree on the sign, and span 0.19 eV, or 34% of r²SCAN+rVV10's value. RPBE, without dispersion, has the opposite sign to r²SCAN+rVV10."}, {"quantity": "reaction energy to the lowest product found", "definition": "The same equation's energy, to the lowest product of a separate search over sites and conformers, which a learned potential proposed and DFT relaxed. No path to that product was calculated. This case's series take this value. Its route or site, before it relaxed: at an NH₂ bonded to one Si, with that group's own hydrogen. In it N86 is bonded to H88, Si56 and Zr89; Zr89 is bonded to N118, N109, N91, N86 and N83.", "eV": {"r²SCAN+rVV10": -0.79, "HSE06-D3(BJ)": -0.91, "rev-vdW-DF2": -0.73, "RPBE": 0.19}, "agreement": "The slab's 3 methods with dispersion agree on the sign, and span 0.18 eV, or 23% of r²SCAN+rVV10's value. RPBE, without dispersion, has the opposite sign to r²SCAN+rVV10."}, {"quantity": "reaction energy before anything leaves", "definition": "The energy of the path's end less that of the reactants apart.", "eV": {"r²SCAN+rVV10": -1.27, "HSE06-D3(BJ)": -1.29, "rev-vdW-DF2": -1.14, "RPBE": 0.78, "ωB97M-V on a cluster": -1.41}, "agreement": "The slab's 3 methods with dispersion agree on the sign, and span 0.15 eV, or 12% of r²SCAN+rVV10's value. RPBE, without dispersion, has the opposite sign to r²SCAN+rVV10."}, {"quantity": "desorption energy of what leaves", "definition": "The energy of the products apart less that of the path's end. It includes the surface's relaxation afterwards, and no barrier to it was searched for.", "eV": {"r²SCAN+rVV10": 0.71, "HSE06-D3(BJ)": 0.57, "rev-vdW-DF2": 0.61, "RPBE": -0.59, "ωB97M-V on a cluster": 0.7}, "agreement": "The slab's 3 methods with dispersion agree on the sign, and span 0.14 eV, or 20% of r²SCAN+rVV10's value. RPBE, without dispersion, has the opposite sign to r²SCAN+rVV10.", "zero_point_term_to_add_eV": {"r²SCAN+rVV10": -0.08}}], "rate_constants": {"about": "log₁₀ of rates in s⁻¹ over one saddle at one site, by harmonic transition-state theory. Each takes its method's energies, and r²SCAN+rVV10's quantum vibrations of the atoms that the zero-point terms cover, with those under 50 cm⁻¹ raised to that. The spread is that of the methods with dispersion. It isn't the whole error, since tunnelling, other paths, anharmonic motion and the other atoms' entropy are left out. None is given where a barrier is too low for the theory, or from a molecule that the method binds by under 3kT. They haven't been checked against measurements, and aren't rates of growth or etching.", "tables": [{"of": "From the adsorbed complex over the saddle. The molecule can desorb instead, so this doesn't rank gases by how readily they react. Another stretch of the step rises by more than this barrier, so the whole step can be slower.", "rates": [{"celsius": 100, "log10_per_second": {"r²SCAN+rVV10": 7.2, "HSE06-D3(BJ)": 6.8, "rev-vdW-DF2": 7.1, "RPBE": null, "ωB97M-V on a cluster": 5.3}, "spread_in_decades": 1.9}, {"celsius": 200, "log10_per_second": {"r²SCAN+rVV10": 8.1, "HSE06-D3(BJ)": 7.8, "rev-vdW-DF2": 8.1, "RPBE": null, "ωB97M-V on a cluster": 6.6}, "spread_in_decades": 1.5}, {"celsius": 300, "log10_per_second": {"r²SCAN+rVV10": 8.7, "HSE06-D3(BJ)": 8.5, "rev-vdW-DF2": 8.7, "RPBE": null, "ωB97M-V on a cluster": 7.5}, "spread_in_decades": 1.2}, {"celsius": 400, "log10_per_second": {"r²SCAN+rVV10": 9.1, "HSE06-D3(BJ)": 8.9, "rev-vdW-DF2": 9.1, "RPBE": null, "ωB97M-V on a cluster": 8.1}, "spread_in_decades": 1.0}]}, {"of": "Backwards from the path's end over the saddle. The molecule can desorb instead, so this doesn't rank gases by how readily they react.", "rates": [{"celsius": 100, "log10_per_second": {"r²SCAN+rVV10": 5.5, "HSE06-D3(BJ)": 5.4, "rev-vdW-DF2": 6.4, "RPBE": null, "ωB97M-V on a cluster": 2.8}, "spread_in_decades": 3.6}, {"celsius": 200, "log10_per_second": {"r²SCAN+rVV10": 7.1, "HSE06-D3(BJ)": 7.0, "rev-vdW-DF2": 7.8, "RPBE": null, "ωB97M-V on a cluster": 5.0}, "spread_in_decades": 2.8}, {"celsius": 300, "log10_per_second": {"r²SCAN+rVV10": 8.1, "HSE06-D3(BJ)": 8.0, "rev-vdW-DF2": 8.7, "RPBE": null, "ωB97M-V on a cluster": 6.3}, "spread_in_decades": 2.4}, {"celsius": 400, "log10_per_second": {"r²SCAN+rVV10": 8.8, "HSE06-D3(BJ)": 8.8, "rev-vdW-DF2": 9.3, "RPBE": null, "ωB97M-V on a cluster": 7.3}, "spread_in_decades": 2.0}]}]}, "notes": ["HSE06-D3(BJ)'s exact exchange is on VASP's coarser grid (PRECFOCK = Fast). "], "states": {"about": "All of these are r²SCAN+rVV10's, unless a key names another method. An atom's number is its place in the cell, and a bonded neighbour is any atom within about 1.3 times the sum of the covalent radii, which at a saddle can be a mere contact. Energies count from the surface before the step, with any arriving gas far away. An imaginary wavenumber is from DFT's curvature along a direction that the optimiser's model gave, so its size is roughly a lower limit. Stiff vibrations are the harmonic ones above 1300 cm⁻¹, of the atoms around the reacting bonds alone. A slab's gap and edges are those of the whole thin slab at its k-points, surface states and underside included, so they aren't the material's own. Those points omit Γ, so they can overstate even the slab's gap, and serve only to compare states. Where a molecule has no bound empty level, its LUMO is a state of its box. The dipole is the whole cell's, and is positive where its positive end is on top. Bader's charges are left out where their basins were doubtful, and on a slab with covalent bonds between like atoms, where their signs can mislead. Hirshfeld's are on another scale, and are usually several times smaller. ", "in_order": [{"state": "the surface before the step", "is": "a minimum", "lengths_Å": {"N86–H87": 1.01}, "stiff_vibrations_per_cm": [1567, 3480, 3567], "bonded_neighbours_Å": {"N86": "H88 1.01, H87 1.01, Si56 1.74", "H87": "N86 1.01"}, "hirshfeld_charges_e": {"N86": -0.3, "H87": 0.11}, "gap_eV": {"r²SCAN+rVV10": 1.52, "HSE06-D3(BJ)": 1.96}, "band_edges_from_the_vacuum_eV": {"r²SCAN+rVV10": {"highest_filled": -4.53, "lowest_empty": -3.01}, "HSE06-D3(BJ)": {"highest_filled": -4.82, "lowest_empty": -2.85}}, "dipole_e_Å": 0.43}, {"state": "the arriving gas", "is": "a molecule of ZrC₈H₂₄N₄", "lengths_Å": {"Zr89–N91": 2.06}, "bonded_neighbours_Å": {"Zr89": "N109 2.06, N91 2.06, N118 2.06, N100 2.06", "N91": "C92 1.44, C90 1.45, Zr89 2.06"}, "hirshfeld_charges_e": {"N91": -0.27}, "homo_lumo_gap_eV": {"r²SCAN+rVV10": 4.11, "HSE06-D3(BJ)": 4.74}}, {"state": "the adsorbed complex", "is": "a minimum off the path, the lowest that was found with the gas whole, which may lie at another site", "energy_eV": -0.99, "lengths_Å": {"Zr89–N91": 2.07, "Zr89–N83": 2.55, "Zr89–H85": 2.85}, "bonded_neighbours_Å": {"N83": "H84 1.02, H85 1.02, Si55 1.80, Zr89 2.55", "H85": "N83 1.02", "Zr89": "N118 2.05, N91 2.07, N100 2.12, N109 2.13, N83 2.55", "N91": "C92 1.44, C90 1.45, Zr89 2.07"}, "hirshfeld_charges_e": {"N83": -0.28, "H85": 0.1, "N91": -0.26}, "gap_eV": {"r²SCAN+rVV10": 1.17, "HSE06-D3(BJ)": 1.9}, "dipole_e_Å": 0.25, "other_bonds_since_the_reactants": "N83–Zr89 formed"}, {"state": "the path's start", "is": "a minimum", "energy_eV": -0.85, "lengths_Å": {"H87–N91": 2.11, "Zr89–N86": 2.59, "N86–H87": 1.03, "Zr89–N91": 2.16}}, {"state": "the saddle", "is": "a saddle", "energy_eV": -0.58, "lengths_Å": {"H87–N91": 1.34, "Zr89–N86": 2.43, "N86–H87": 1.26, "Zr89–N91": 2.3}, "angles_deg": {"N86–H87–N91": 149, "Zr89–N91–H87": 75, "H87–N86–Zr89": 71, "N91–Zr89–N86": 64}, "imaginary_wavenumber_per_cm": 1055, "bonded_neighbours_Å": {"N86": "H88 1.02, H87 1.26, Si56 1.75, Zr89 2.43", "H87": "N86 1.26, N91 1.34, Zr89 2.35", "Zr89": "N118 2.05, N100 2.08, N109 2.08, N91 2.30, N86 2.43, H87 2.35", "N91": "H87 1.34, C90 1.45, C92 1.46, Zr89 2.30"}, "hirshfeld_charges_e": {"N86": -0.34, "H87": 0.05, "N91": -0.2}, "gap_eV": {"r²SCAN+rVV10": 1.53, "HSE06-D3(BJ)": 1.98}, "dipole_e_Å": 0.62}, {"state": "the path's end", "is": "a minimum", "energy_eV": -1.27, "lengths_Å": {"H87–N91": 1.02, "Zr89–N86": 2.16, "N86–H87": 2.55, "Zr89–N91": 2.57}, "bonded_neighbours_Å": {"N86": "H88 1.02, Si56 1.73, Zr89 2.16", "H87": "N91 1.02", "Zr89": "N118 2.08, N100 2.08, N109 2.10, N86 2.16, N91 2.57", "N91": "H87 1.02, C90 1.47, C92 1.47, Zr89 2.57"}, "hirshfeld_charges_e": {"N86": -0.42, "H87": 0.09, "N91": -0.13}, "gap_eV": {"r²SCAN+rVV10": 1.51, "HSE06-D3(BJ)": 1.96}, "dipole_e_Å": 0.66}, {"state": "the surface after the step", "is": "a minimum", "lengths_Å": {"Zr89–N86": 2.07}, "stiff_vibrations_per_cm": [3428], "bonded_neighbours_Å": {"N86": "H88 1.02, Si56 1.74, Zr89 2.07", "Zr89": "N118 2.05, N109 2.06, N100 2.06, N86 2.07"}, "hirshfeld_charges_e": {"N86": -0.42}, "gap_eV": {"r²SCAN+rVV10": 1.53, "HSE06-D3(BJ)": 1.97}, "band_edges_from_the_vacuum_eV": {"r²SCAN+rVV10": {"highest_filled": -4.08, "lowest_empty": -2.56}, "HSE06-D3(BJ)": {"highest_filled": -4.38, "lowest_empty": -2.41}}, "dipole_e_Å": 0.74}, {"state": "the leaving gas", "is": "a molecule of C₂H₇N", "lengths_Å": {"H87–N91": 1.01}, "bonded_neighbours_Å": {"H87": "N91 1.01", "N91": "H87 1.01, C90 1.45, C92 1.45"}, "hirshfeld_charges_e": {"H87": 0.1, "N91": -0.17}, "homo_lumo_gap_eV": {"r²SCAN+rVV10": 5.13, "HSE06-D3(BJ)": 5.61}}]}, "structures": {"about": "Positions in Å of the reacting groups and the atoms that hold them, with the vacuum along +z. The slab is periodic in its plane, so two bonded atoms may be printed a cell apart. The minima and saddles are r²SCAN+rVV10's.", "the path's start": "Si56 0.52 2.19 14.91; N86 0.00 2.63 16.56; H87 0.58 3.37 16.96; H88 -0.96 2.98 16.53; Zr89 0.12 1.79 19.01; C90 2.90 2.70 18.55; N91 1.61 3.34 18.80; C92 1.74 4.32 19.86; H93 3.68 3.42 18.27; H94 3.28 2.15 19.43; H95 2.82 1.99 17.71; H96 2.14 3.89 20.79; H97 0.77 4.76 20.10; H98 2.41 5.15 19.57; C99 -0.52 2.70 21.91; N100 0.17 1.72 21.09; C101 0.93 0.81 21.91; H102 0.18 3.31 22.50; H103 -1.12 3.37 21.29; H104 -1.20 2.21 22.63; H105 1.43 0.06 21.30; H106 0.28 0.28 22.63; H107 1.69 1.34 22.51; C108 -2.97 1.65 19.65; N109 -1.90 2.31 18.94; C110 -2.32 3.63 18.50; H111 -2.63 0.71 20.09; H112 -3.83 1.44 18.99; H113 -3.35 2.28 20.48; H114 -1.47 4.23 18.15; H115 -3.05 3.58 17.68; H116 -2.79 4.20 19.31; C117 -0.46 -1.13 19.05; N118 0.61 -0.19 18.76; C119 1.88 -0.86 18.74; H120 -1.44 -0.64 19.05; H121 -0.51 -1.93 18.30; H122 -0.32 -1.60 20.04; H123 2.71 -0.15 18.63; H124 2.05 -1.44 19.67; H125 1.95 -1.58 17.90", "the saddle": "Si56 0.52 2.21 15.02; N86 0.19 2.67 16.68; H87 1.14 3.04 17.41; H88 -0.46 3.45 16.68; Zr89 0.01 1.55 18.83; C90 3.11 2.57 18.74; N91 1.74 3.04 18.61; C92 1.49 4.20 19.45; H93 3.83 3.38 18.58; H94 3.31 2.14 19.74; H95 3.32 1.80 17.99; H96 1.63 3.97 20.52; H97 0.46 4.56 19.32; H98 2.16 5.04 19.21; C99 -0.68 2.76 21.63; N100 0.05 1.75 20.90; C101 0.86 0.96 21.80; H102 0.00 3.45 22.17; H103 -1.29 3.36 20.95; H104 -1.35 2.31 22.38; H105 1.41 0.18 21.25; H106 0.25 0.46 22.57; H107 1.61 1.58 22.33; C108 -2.88 1.23 19.69; N109 -2.04 1.89 18.70; C110 -2.85 2.87 17.98; H111 -2.29 0.56 20.32; H112 -3.68 0.64 19.21; H113 -3.36 1.96 20.36; H114 -2.31 3.29 17.13; H115 -3.76 2.40 17.58; H116 -3.16 3.70 18.64; C117 -0.57 -1.49 19.00; N118 0.41 -0.46 18.72; C119 1.75 -0.99 18.77; H120 -1.59 -1.11 18.88; H121 -0.46 -2.35 18.32; H122 -0.46 -1.87 20.03; H123 2.50 -0.19 18.69; H124 1.94 -1.52 19.72; H125 1.94 -1.69 17.95", "the path's end": "Si56 0.57 2.24 15.05; N86 0.39 2.67 16.71; H87 2.83 2.30 17.37; H88 -0.14 3.54 16.80; Zr89 0.29 1.50 18.53; C90 3.95 1.27 18.72; N91 2.78 2.10 18.37; C92 2.89 3.40 19.07; H93 4.88 1.86 18.69; H94 3.82 0.87 19.73; H95 4.05 0.45 18.02; H96 2.94 3.21 20.14; H97 2.00 4.00 18.88; H98 3.77 3.96 18.74; C99 0.08 3.37 21.02; N100 0.54 2.10 20.50; C101 1.23 1.32 21.51; H102 0.92 4.01 21.35; H103 -0.48 3.92 20.26; H104 -0.58 3.24 21.90; H105 1.54 0.36 21.11; H106 0.58 1.13 22.38; H107 2.13 1.84 21.90; C108 -2.50 1.64 19.80; N109 -1.76 1.95 18.58; C110 -2.59 2.79 17.74; H111 -1.89 1.08 20.50; H112 -3.40 1.04 19.57; H113 -2.84 2.56 20.30; H114 -2.15 2.92 16.74; H115 -3.59 2.36 17.59; H116 -2.74 3.79 18.18; C117 -0.75 -1.38 19.01; N118 0.38 -0.57 18.60; C119 1.57 -1.39 18.55; H120 -1.66 -0.79 19.08; H121 -0.94 -2.20 18.30; H122 -0.57 -1.84 20.00; H123 2.45 -0.79 18.28; H124 1.78 -1.86 19.52; H125 1.48 -2.20 17.81"}, "run_times": ["search for the step's paths with the learned potential PET-MAD and D3(BJ) (125 atoms): 3,646 s on 16 vCPUs (AMD EPYC).", "first guesses at the step's saddles with the learned potential PET-MAD and D3(BJ) (125 atoms): 661 s on 16 vCPUs (AMD EPYC).", "searches for saddles and their ends with a learned potential, and not DFT, 3 runs (125 atoms): 19 to 203 s each on one shared H100.", "relaxations with a learned potential, and not DFT, 2 runs (115 to 125 atoms): 33 to 35 s each on one shared H100.", "checks of the proposed structures with the learned potential PET-MAD and D3(BJ), 2 runs (125 atoms): 58 to 461 s each on 8 vCPUs (AMD EPYC).", "search for the lowest product with the learned potential PET-MAD and D3(BJ) (125 atoms): 769 s on 16 vCPUs (AMD EPYC).", "single points of a molecule or a capped cluster in HSE06-D3(BJ), ωB97M-V, r²SCAN+rVV10, in a triple-zeta basis, in PySCF, 2 runs (10 to 15 atoms): 28 to 62 s each on 8 vCPUs (AMD EPYC).", "single points of a molecule or a capped cluster in HSE06-D3(BJ), ωB97M-V, r²SCAN+rVV10, in a triple-zeta basis, in PySCF, 2 runs (37 to 42 atoms): 373 to 500 s each on 16 vCPUs (AMD EPYC).", "single points of a molecule or a capped cluster in HSE06-D3(BJ), ωB97M-V, r²SCAN+rVV10, in a triple-zeta basis, in PySCF, 3 runs (52 atoms): 525 to 732 s each on 32 vCPUs (AMD EPYC)."]}